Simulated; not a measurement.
{"formula": "Rb2NaGaF6", "space_group": "Fm-3m", "property": "relaxed structure and formation energy", "method": {"name": "r²SCAN", "program": "dft", "known_error": "On oxides and halides in our tests, it missed measured formation enthalpies by 0.07 eV per atom and volumes by 1% on average. Its competing phases and elements may have used any of our builds. Put on one zero, their energies agreed within 0.13 meV per atom in nine of ten, but about one magnetic run in fifty ended in another state."}, "notes": ["A learned potential took the relaxation's first steps, and DFT finished it. No distortion of lower symmetry was looked for, except any that an order of spins or orbitals brings, so the crystal may be unstable against one.", "The hull is built from a list of measured and predicted phases of these elements, in the same method. Most of those were relaxed by a learned potential and then loosely by DFT, which in a few left the potential's cell as it was.", "The formation energy is relative to bcc Rb, bcc Na, α-Ga and F₂ molecules.", "Our list of phases has no other structure of this formula, so none was compared.", "The relaxed crystal is itself among the listed phases, one from the Materials Project.", "The gap of a halide in r²SCAN is typically 25 to 35% too narrow, by our tests."], "structure": {"cell": {"a": 8.378}, "sites": [["Rb", "8c", 0.25, 0.25, 0.25], ["Na", "4a", 0, 0, 0], ["Ga", "4b", 0.5, 0.5, 0.5], ["F", "24e", 0.2728, 0, 0]], "relaxed_in": "r²SCAN", "before_relaxation": {"source": "a calculated one from the Materials Project", "space_group": "Fm-3m", "cell": {"a": 8.569}, "sites": [["Rb", "8c", 0.25, 0.25, 0.25], ["Na", "4a", 0, 0, 0], ["Ga", "4b", 0.5, 0.5, 0.5], ["F", "24e", 0.2738, 0, 0]]}}, "values": {"formation_energy_eV_per_atom": -3.091, "energy_above_hull_meV_per_atom": 0, "cohesive_energy_eV_per_atom": 4.16, "band_gap_eV": 7.27, "gap_is_direct": true, "least_direct_gap_eV": 7.27, "density_g_per_cm3": 4.27, "volume_Å3_per_atom": 14.7, "magnetic_order": "none", "dimensions_of_bonding": 3, "is_polar": false, "nearest_neighbours_Å": {"Ga–F": 1.9, "Na–F": 2.29, "Rb–F": 2.97}, "neighbours": {"Rb": "12 F at 2.97 Å [RbF₁₂ cuboctahedron]", "Na": "6 F at 2.29 Å [NaF₆ octahedron]", "Ga": "6 F at 1.90 Å [GaF₆ octahedron]", "F": "1 Ga at 1.90 Å, 1 Na at 2.29 Å and 4 Rb at 2.97 Å"}, "shortest_distances_of_other_pairs_Å": {"Rb–Na": 3.63, "Rb–Ga": 3.63}, "lowest_mixture_of_other_formulas": [{"formula": "Rb3GaF6", "space_group": "I4/m", "share_of_atoms": 0.667, "formation_energy_eV_per_atom": -3.048, "structure_is_by_analogy": true}, {"formula": "Na3GaF6", "space_group": "P2_1/c", "share_of_atoms": 0.333, "formation_energy_eV_per_atom": -3.024, "structure_is_by_analogy": true}], "energy_above_that_mixture_meV_per_atom": -51}, "notes_on_the_results": {"notes": ["Through its 6 F, Na shares corners with 6 Ga. Through its 6 F, Ga shares corners with 6 Na. That count leaves out Rb.", "No moments survive from a start with parallel spins.", "The band gap is direct, at Γ."]}, "run_times": {"relaxation_and_ground_state": ["The learned potential PET-MAD, first guess at the structure, which DFT may not use (10 atoms): 11 s on 4 vCPUs (Intel Xeon).", "r²SCAN single point, 2 runs (10 atoms): 8 s (7×7×7 k-mesh) and 12 s (4×4×4 k-mesh, spin-polarised) on 4 vCPUs (Intel Xeon).", "r²SCAN relaxation (10 atoms, 4×4×4 k-mesh, 3 steps): 5 s on 4 vCPUs (Intel Xeon 6975P-C).", "r²SCAN single point with band energies, 2 runs (10 atoms, 4×4×4 k-mesh): 5 s (bands at 2 k-points) and 7 s (bands at 32 k-points) on 4 vCPUs.", "Together these used 3.2 vCPU-minutes."]}}